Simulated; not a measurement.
{"formula": "Mg6AuZn", "space_group": "I4/mmm", "property": "orbital make-up of the electronic states", "method": {"name": "r²SCAN, with Löwdin's projections of the states", "program": "our DFT code", "known_error": "In our tests on 61 crystals, our DFT code and VASP agreed within 0.05 eV on a centre and 1 point on a share nine times in ten, but another choice of orbitals often changes a share by 10 to 60% of itself, and typically moves a centre by 0.1 eV, or by 0.3 for an early metal's d and 0.7 for a metal's p."}, "notes": ["Our DFT code projects the states on free atoms' orbitals, made orthogonal by Löwdin's method, and our own script averages over energy, so counts and shares are approximate.", "A shell's centre is the mean energy of the middle 80% of its filled states, over all its element's atoms, and its marks are the means around their 10% and 90% points. Its count includes its share of the bonds, so a formally empty shell has one too.", "In our tests against measurement (in arXiv:1505.05245 and arXiv:2007.11150), r²SCAN put the d states of Zn and Cd 1.6 to 3.2 eV too high.", "Energies are from the Fermi level, and states are counted down to −12 eV, or −17 for Zn 3d. A shell may have gaps between its marks, so its centre is a mean and needn't be a level. Weight in a distant band can pull a mark far out, and the centre too.", "Densities of states are of both spins, and are converged to about 5%, except beside narrow peaks and in dips. Those at the Fermi level are averaged over about 0.1 eV, so beside a steep edge they take in its tail.", "These states are calculated without spin–orbit coupling, which would split Au 5d."], "caution": "Some of these results are doubtful; see the notes after them.", "values": {"filled_shells": {"Au 5d": {"electrons_per_atom": 9.8, "centre_eV": -5.33, "lower_mark_eV": -5.8, "upper_mark_eV": -4.5}, "Zn 3d": {"electrons_per_atom": 10.0, "centre_eV": -7.79, "lower_mark_eV": -7.9, "upper_mark_eV": -7.7}}, "states_at_the_fermi_level_per_eV_per_atom": 0.32, "mean_states_per_eV_per_atom_in_ranges_from_the_fermi_level": {"−1.5 to 0 eV": 0.31, "−0.3 to 0 eV": 0.29, "0 to 0.3 eV": 0.34, "0 to 1.5 eV": 0.37}, "shares_at_the_fermi_level_percent": {"Au 5d": 2, "the rest": 98}, "states_at_the_fermi_level_per_eV_per_atom_of_its_element": {"Au 5d": 0.044, "Zn 3d": 0.004}}, "structure": {"cell": {"a": 4.676, "c": 14.548}, "sites": [["Mg", "4e", 0, 0, 0.2501], ["Mg", "8g", 0, 0.5, 0.1074], ["Au", "2a", 0, 0, 0], ["Zn", "2b", 0, 0, 0.5]], "relaxed_in": "r²SCAN", "starting_structure": "a calculated one from the Alexandria database"}, "ground_state": {"method": "r²SCAN", "program": "our DFT code", "energy_above_hull_meV_per_atom": 72, "magnetic_order": "none"}, "notes_on_the_results": {"notes": ["Within 1.5 eV of the Fermi level the density of states, per eV and atom and averaged over about 0.1 eV, is highest (0.40) at +1.20 eV. Within 1.5 eV of the Fermi level it is lowest (0.29) at −0.20 eV.", "The rest of the states lies in shells that aren't named, such as most elements' outer s, or in no orbital, as between the atoms. At the Fermi level it is so large that the named shells are a poor description. Most metals' empty p shells aren't projected on, so their neighbours' counts and shares take in part of that weight."]}, "run_times": {"this_property": ["Our DFT code, r²SCAN single point with density of states (8 atoms, 8×8×8 k-mesh, 15×15×15 k-mesh for the density of states): 12 s on 16 vCPUs (AMD EPYC)."]}}